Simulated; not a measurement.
{"material": "amorphous Ti₀.₉Sc₀.₁O₁.₉₅ on Ge", "family": "amorphous insulators on silicon, germanium and other cubic channels", "design": {"channel": "Ge", "host": "Ti", "guest": "Sc", "share": 0.1, "nitrogen": 0}, "what": "one periodic stack of amorphous Ti₀.₉Sc₀.₁O₁.₉₅ and Ge(001), with two interfaces", "formula": "Sc4Ti39Ge88O100", "method": "A stack is periodic, with two abrupt interfaces on Ge(001), and has no native oxide, interlayer, hydrogen or fixed charge. The insulator has just enough extra anions to take the electrons of the faces' cut bonds. The insulator was melted and quenched between the faces by the learned potential PET-MAD, with every mass set to 25 u, under restraints that keep the channel whole, its back bonds free of anions, the anions apart and the film unpolarised. Then r²SCAN relaxed it for up to about eight steps at one k-point, with the channel's inner planes held, and lined up the two sides by the potentials at their atoms. The insulator's edges are medians over 6 cells of the glass alone, which PET-MAD quenched and r²SCAN relaxed. They are from PBE0 with 1/ε∞ of exact exchange, in one snapshot of PET-MAD's zero-point and 300 K vibrations. The channel's edges are HSE06's at r²SCAN's lattice, with the valence edge raised as spin–orbit coupling raises r²SCAN's. The code is our DFT code, but for the channel's lattice and spin–orbit shift and the glass's ε∞, which are VASP's.", "check_against_measurements": {"summary": "This method failed its check, against internal photoemission from one group on 12 channels and photoemission from seven groups on silicon. Between channels, a change in the insulator's conduction edge over the channel's valence edge was 0.68 eV off (root mean square), where 0.5 was allowed and predicting no change gives 0.70. A change of insulator was 0.69 eV off for electrons, against 0.64, and 0.87 for holes, against 0.92. Without silica, both were about twice as far off as predicting no change. Against internal photoemission, the conduction edges of insulators other than silica lay 0.5 eV too low on silicon, on average, and 0.5 eV too high on germanium. Barriers for holes were 0.7 eV too high on average, and Al₂O₃'s and HfO₂'s on silicon 0.9 to 2.3 eV too high. Nine of the alloy channels weren't compared, SiGe among them. The channel's gap, which the barrier for electrons subtracts, is unchecked, as are the density, the permittivity and the bonds.", "properties": {}}, "caveats": ["The potential feels no long-range field, and it sets where the ions near the interface end up, and so the interface's dipole. Melting eight pairs again in r²SCAN moved their mean barriers by up to 0.7 eV, and the standard errors leave that out.", "A stack has a gap if r²SCAN gives it over 0.3 eV at its one k-point. The others are averaged in, and the mean is unsound if they are the majority.", "By our own rule, a cell is partly crystallised if its cations' strongest Bragg peak is over half a perfect crystal's. Glassy ones have 0.15 to 0.4 of it, and some lie between.", "The hybrid's gaps of these glasses can miss those of real films by about 2 eV either way. Silica's is 9.9 eV against a measured 8.9 (Afanas'ev and Stesmans, 2000)."], "this_stack": {"electron_barrier_ev": 1.281, "hole_barrier_ev": 2.868, "r2scan_gap_at_one_k_point_ev": 0.862}, "mean_of_all_stacks": {"electron_barrier_ev": 1.274, "hole_barrier_ev": 2.876, "percent_with_a_gap": 90.0}, "partly_crystallised": false, "strongest_bragg_peak_of_the_cations": 0.185, "mean_atom_of_the_channel_faces": {"bonds_to_insulator_anions": 2.0, "bonds_to_insulator_cations": 0.0, "bonds_along_the_face": 0.0, "share_with_under_four_bonds": 0.0}, "largest_force_left_ev_angstrom": 0.077, "quench_ps": 14.4, "structure_from_learned_potential": {"lattice_angstrom": [[11.361, 0.0, 0.0], [0.0, 11.361, 0.0], [0.0, 0.0, 31.698]], "sites_fractional": [["Ge", 0.9804, 0.9837, 0.4531], ["Ge", 0.2608, 0.2704, 0.4482], ["Ge", 0.0189, 0.5223, 0.4478], ["Ge", 0.228, 0.7318, 0.4574], ["Ge", 0.5201, 0.0189, 0.4511], ["Ge", 0.7173, 0.24, 0.4496], ["Ge", 0.4688, 0.4755, 0.4414], ["Ge", 0.763, 0.7715, 0.4551], ["Ge", 0.1229, 0.378, 0.4029], ["Ge", 0.372, 0.1232, 0.4064], ["Ge", 0.1251, 0.8738, 0.4088], ["Ge", 0.3644, 0.632, 0.4055], ["Ge", 0.6151, 0.3697, 0.3999], ["Ge", 0.8714, 0.1299, 0.4086], ["Ge", 0.6246, 0.8756, 0.4065], ["Ge", 0.8681, 0.6276, 0.4071], ["Ge", 0.9971, 0.2488, 0.3607], ["Ge", 0.2479, 0.9972, 0.3616], ["Ge", 0.9983, 0.751, 0.3612], ["Ge", 0.2489, 0.5027, 0.3587], ["Ge", 0.4936, 0.2426, 0.3576], ["Ge", 0.7513, 0.0012, 0.3609], ["Ge", 0.4989, 0.7504, 0.3612], ["Ge", 0.7482, 0.4996, 0.3603], ["Ge", 0.125, 0.125, 0.3136], ["Ge", 0.375, 0.375, 0.3136], ["Ge", 0.125, 0.625, 0.3136], ["Ge", 0.375, 0.875, 0.3136], ["Ge", 0.625, 0.125, 0.3136], ["Ge", 0.875, 0.375, 0.3136], ["Ge", 0.625, 0.625, 0.3136], ["Ge", 0.875, 0.875, 0.3136], ["Ge", 0.0, 0.0, 0.2688], ["Ge", 0.25, 0.25, 0.2688], ["Ge", 0.0, 0.5, 0.2688], ["Ge", 0.25, 0.75, 0.2688], ["Ge", 0.5, 0.0, 0.2688], ["Ge", 0.75, 0.25, 0.2688], ["Ge", 0.5, 0.5, 0.2688], ["Ge", 0.75, 0.75, 0.2688], ["Ge", 0.125, 0.375, 0.224], ["Ge", 0.375, 0.125, 0.224], ["Ge", 0.125, 0.875, 0.224], ["Ge", 0.375, 0.625, 0.224], ["Ge", 0.625, 0.375, 0.224], ["Ge", 0.875, 0.125, 0.224], ["Ge", 0.625, 0.875, 0.224], ["Ge", 0.875, 0.625, 0.224], ["Ge", 0.0, 0.25, 0.1792], ["Ge", 0.25, 0.0, 0.1792], ["Ge", 0.0, 0.75, 0.1792], ["Ge", 0.25, 0.5, 0.1792], ["Ge", 0.5, 0.25, 0.1792], ["Ge", 0.75, 0.0, 0.1792], ["Ge", 0.5, 0.75, 0.1792], ["Ge", 0.75, 0.5, 0.1792], ["Ge", 0.125, 0.125, 0.1344], ["Ge", 0.375, 0.375, 0.1344], ["Ge", 0.125, 0.625, 0.1344], ["Ge", 0.375, 0.875, 0.1344], ["Ge", 0.625, 0.125, 0.1344], ["Ge", 0.875, 0.375, 0.1344], ["Ge", 0.625, 0.625, 0.1344], ["Ge", 0.875, 0.875, 0.1344], ["Ge", 0.9994, 0.001, 0.09], ["Ge", 0.2533, 0.2531, 0.0862], ["Ge", 0.0052, 0.4954, 0.0871], ["Ge", 0.2496, 0.7534, 0.0895], ["Ge", 0.4987, 0.0007, 0.0895], ["Ge", 0.7502, 0.2539, 0.0903], ["Ge", 0.4941, 0.501, 0.0895], ["Ge", 0.7557, 0.7493, 0.0906], ["Ge", 0.135, 0.3808, 0.0374], ["Ge", 0.3809, 0.1252, 0.0423], ["Ge", 0.1318, 0.8855, 0.0454], ["Ge", 0.374, 0.6315, 0.0444], ["Ge", 0.6191, 0.3735, 0.0469], ["Ge", 0.8818, 0.1343, 0.0473], ["Ge", 0.637, 0.8829, 0.0489], ["Ge", 0.878, 0.6249, 0.0452], ["Ge", 0.025, 0.2252, 0.999], ["Ge", 0.2393, 0.02, 0.9971], ["Ge", 0.0175, 0.7464, 0.0042], ["Ge", 0.241, 0.5382, 0.992], ["Ge", 0.529, 0.2274, 0.9988], ["Ge", 0.7435, 0.026, 0.0044], ["Ge", 0.5288, 0.7418, 0.0079], ["Ge", 0.7231, 0.5198, 0.0061], ["O", 0.0007, 0.9608, 0.8888], ["Ti", 0.6386, 0.5032, 0.6997], ["Ti", 0.2867, 0.7284, 0.8207], ["Ti", 0.7266, 0.8001, 0.5629], ["O", 0.8805, 0.4119, 0.5869], ["O", 0.9869, 0.5657, 0.7313], ["O", 0.3554, 0.6443, 0.7054], ["Ti", 0.0128, 0.1739, 0.6791], ["Ti", 0.8621, 0.3845, 0.5278], ["O", 0.3933, 0.2267, 0.6219], ["O", 0.2253, 0.8878, 0.6399], ["O", 0.9436, 0.7283, 0.8766], ["O", 0.7387, 0.3183, 0.4966], ["O", 0.5465, 0.5293, 0.4847], ["Ti", 0.0361, 0.6861, 0.8312], ["Ti", 0.4831, 0.7385, 0.7357], ["Ti", 0.3219, 0.775, 0.6638], ["O", 0.5333, 0.89, 0.8793], ["O", 0.1298, 0.1213, 0.9805], ["Sc", 0.7562, 0.1298, 0.6671], ["O", 0.018, 0.4914, 0.6503], ["O", 0.9464, 0.2431, 0.5298], ["Ti", 0.8507, 0.5716, 0.7871], ["O", 0.6845, 0.9722, 0.6662], ["O", 0.7377, 0.5094, 0.5399], ["O", 0.3026, 0.5353, 0.9416], ["O", 0.8791, 0.8708, 0.4659], ["O", 0.2099, 0.4699, 0.716], ["Ti", 0.111, 0.9042, 0.6907], ["Ti", 0.3591, 0.6213, 0.8943], ["O", 0.6552, 0.3173, 0.7949], ["Ti", 0.2377, 0.3034, 0.7263], ["O", 0.6329, 0.3953, 0.5969], ["Ti", 0.1409, 0.6106, 0.7287], ["O", 0.4666, 0.082, 0.8997], ["Ti", 0.6777, 0.3859, 0.8469], ["Ti", 0.8568, 0.8963, 0.9136], ["O", 0.4013, 0.7675, 0.7853], ["O", 0.0901, 0.2435, 0.7376], ["O", 0.7425, 0.7776, 0.9182], ["O", 0.3455, 0.2569, 0.8647], ["O", 0.7712, 0.5215, 0.6622], ["O", 0.3046, 0.152, 0.7046], ["O", 0.1956, 0.215, 0.4939], ["Ti", 0.9069, 0.4655, 0.6906], ["O", 0.5826, 0.8621, 0.7366], ["O", 0.2829, 0.2912, 0.7798], ["Ti", 0.0952, 0.9815, 0.846], ["O", 0.7055, 0.6744, 0.6007], ["O", 0.7856, 0.4748, 0.7415], ["O", 0.4876, 0.3337, 0.543], ["O", 0.0754, 0.8458, 0.5692], ["O", 0.1359, 0.3431, 0.5719], ["Ti", 0.4834, 0.9764, 0.5571], ["Sc", 0.4788, 0.2124, 0.6821], ["O", 0.3422, 0.5872, 0.8397], ["O", 0.954, 0.2677, 0.9528], ["Ti", 0.5363, 0.9331, 0.676], ["O", 0.1251, 0.645, 0.9796], ["O", 0.7377, 0.5298, 0.8232], ["Sc", 0.2683, 0.0698, 0.6246], ["O", 0.1391, 0.8307, 0.828], ["O", 0.1211, 0.6225, 0.4698], ["O", 0.8123, 0.356, 0.8777], ["Ti", 0.3316, 0.0204, 0.7371], ["O", 0.7595, 0.4387, 0.9613], ["O", 0.1085, 0.0909, 0.5791], ["O", 0.4698, 0.2863, 0.9528], ["O", 0.5424, 0.4072, 0.8757], ["O", 0.9086, 0.7353, 0.7897], ["O", 0.1165, 0.0526, 0.6641], ["Ti", 0.573, 0.4653, 0.5366], ["O", 0.019, 0.0193, 0.5058], ["O", 0.7579, 0.9905, 0.883], ["O", 0.8831, 0.3089, 0.6958], ["O", 0.1787, 0.956, 0.7384], ["O", 0.9463, 0.0812, 0.7236], ["O", 0.9752, 0.5383, 0.8189], ["Ti", 0.5282, 0.6849, 0.6093], ["O", 0.9821, 0.9913, 0.7996], ["O", 0.5011, 0.8171, 0.9606], ["O", 0.3297, 0.7816, 0.88], ["O", 0.5031, 0.5821, 0.5689], ["Ti", 0.6144, 0.0443, 0.867], ["O", 0.3506, 0.0628, 0.7905], ["O", 0.5691, 0.8402, 0.5775], ["Ti", 0.7532, 0.4955, 0.5996], ["O", 0.6165, 0.2071, 0.6422], ["O", 0.5999, 0.0388, 0.8096], ["O", 0.3636, 0.3784, 0.4646], ["Ti", 0.5284, 0.2504, 0.5916], ["O", 0.7198, 0.7529, 0.5088], ["Ti", 0.6392, 0.0139, 0.7566], ["Ti", 0.1354, 0.4058, 0.6246], ["Ti", 0.0977, 0.2155, 0.5402], ["Ti", 0.8761, 0.3888, 0.927], ["O", 0.6268, 0.2072, 0.8723], ["Ti", 0.0349, 0.6557, 0.9177], ["Ti", 0.366, 0.5005, 0.6761], ["O", 0.9103, 0.141, 0.6387], ["O", 0.8798, 0.2513, 0.7841], ["Ti", 0.7493, 0.2997, 0.7511], ["O", 0.974, 0.5142, 0.9271], ["O", 0.6169, 0.3523, 0.71], ["O", 0.5801, 0.6104, 0.738], ["O", 0.3739, 0.8748, 0.7085], ["O", 0.625, 0.63, 0.9881], ["O", 0.5111, 0.7681, 0.6644], ["O", 0.2712, 0.7751, 0.5075], ["Ti", 0.2762, 0.1786, 0.8223], ["O", 0.3597, 0.726, 0.6082], ["O", 0.6394, 0.1253, 0.9819], ["Ti", 0.9946, 0.9721, 0.5606], ["O", 0.1433, 0.6377, 0.8767], ["O", 0.5147, 0.6335, 0.9011], ["O", 0.1692, 0.6559, 0.783], ["O", 0.559, 0.109, 0.5652], ["O", 0.3256, 0.9785, 0.5685], ["O", 0.9754, 0.7854, 0.9527], ["O", 0.9588, 0.467, 0.4947], ["O", 0.8393, 0.9111, 0.5698], ["Ti", 0.5867, 0.7712, 0.913], ["Ti", 0.4835, 0.2637, 0.8949], ["O", 0.1653, 0.7362, 0.69], ["O", 0.2958, 0.9574, 0.951], ["O", 0.8317, 0.9676, 0.9646], ["O", 0.2711, 0.4931, 0.6315], ["O", 0.141, 0.2821, 0.6597], ["O", 0.5039, 0.0605, 0.72], ["O", 0.774, 0.9287, 0.7636], ["O", 0.4833, 0.9564, 0.5003], ["O", 0.5204, 0.5399, 0.6567], ["Sc", 0.2477, 0.8183, 0.5664], ["Ti", 0.918, 0.884, 0.7616], ["O", 0.4387, 0.0059, 0.6398], ["Ti", 0.3661, 0.9522, 0.8989], ["O", 0.2541, 0.0184, 0.8657], ["O", 0.3907, 0.3591, 0.7003], ["O", 0.9692, 0.8507, 0.7081], ["Ti", 0.9963, 0.1528, 0.7737], ["O", 0.7126, 0.1475, 0.7313], ["O", 0.1148, 0.1489, 0.8214], ["O", 0.6248, 0.1249, 0.4676]]}, "structure_after_r2scan": {"lattice_angstrom": [[11.361, 0.0, 0.0], [0.0, 11.361, 0.0], [0.0, 0.0, 31.698]], "sites_fractional": [["Ge", 0.9796, 0.9784, 0.4482], ["Ge", 0.2614, 0.2662, 0.446], ["Ge", 0.0183, 0.5206, 0.445], ["Ge", 0.2331, 0.7241, 0.4534], ["Ge", 0.5199, 0.0173, 0.4434], ["Ge", 0.7157, 0.234, 0.4466], ["Ge", 0.4702, 0.4696, 0.439], ["Ge", 0.7652, 0.7685, 0.4504], ["Ge", 0.1225, 0.3749, 0.4024], ["Ge", 0.371, 0.1238, 0.4034], ["Ge", 0.1275, 0.8704, 0.4073], ["Ge", 0.3687, 0.627, 0.4036], ["Ge", 0.6162, 0.3665, 0.3981], ["Ge", 0.8731, 0.1293, 0.4074], ["Ge", 0.6267, 0.8723, 0.4031], ["Ge", 0.8695, 0.6251, 0.4049], ["Ge", 0.9972, 0.2484, 0.3592], ["Ge", 0.2469, 0.996, 0.3596], ["Ge", 0.9989, 0.7499, 0.3597], ["Ge", 0.2484, 0.5002, 0.3578], ["Ge", 0.4933, 0.2424, 0.3556], ["Ge", 0.7526, 0.0014, 0.3593], ["Ge", 0.4987, 0.7485, 0.359], ["Ge", 0.7479, 0.4984, 0.3588], ["Ge", 0.125, 0.125, 0.3136], ["Ge", 0.375, 0.375, 0.3136], ["Ge", 0.125, 0.625, 0.3136], ["Ge", 0.375, 0.875, 0.3136], ["Ge", 0.625, 0.125, 0.3136], ["Ge", 0.875, 0.375, 0.3136], ["Ge", 0.625, 0.625, 0.3136], ["Ge", 0.875, 0.875, 0.3136], ["Ge", 0.0, 0.0, 0.2688], ["Ge", 0.25, 0.25, 0.2688], ["Ge", 0.0, 0.5, 0.2688], ["Ge", 0.25, 0.75, 0.2688], ["Ge", 0.5, 0.0, 0.2688], ["Ge", 0.75, 0.25, 0.2688], ["Ge", 0.5, 0.5, 0.2688], ["Ge", 0.75, 0.75, 0.2688], ["Ge", 0.125, 0.375, 0.224], ["Ge", 0.375, 0.125, 0.224], ["Ge", 0.125, 0.875, 0.224], ["Ge", 0.375, 0.625, 0.224], ["Ge", 0.625, 0.375, 0.224], ["Ge", 0.875, 0.125, 0.224], ["Ge", 0.625, 0.875, 0.224], ["Ge", 0.875, 0.625, 0.224], ["Ge", 0.0, 0.25, 0.1792], ["Ge", 0.25, 0.0, 0.1792], ["Ge", 0.0, 0.75, 0.1792], ["Ge", 0.25, 0.5, 0.1792], ["Ge", 0.5, 0.25, 0.1792], ["Ge", 0.75, 0.0, 0.1792], ["Ge", 0.5, 0.75, 0.1792], ["Ge", 0.75, 0.5, 0.1792], ["Ge", 0.125, 0.125, 0.1344], ["Ge", 0.375, 0.375, 0.1344], ["Ge", 0.125, 0.625, 0.1344], ["Ge", 0.375, 0.875, 0.1344], ["Ge", 0.625, 0.125, 0.1344], ["Ge", 0.875, 0.375, 0.1344], ["Ge", 0.625, 0.625, 0.1344], ["Ge", 0.875, 0.875, 0.1344], ["Ge", 0.9996, 0.0001, 0.0902], ["Ge", 0.253, 0.2527, 0.0865], ["Ge", 0.0041, 0.4957, 0.087], ["Ge", 0.2491, 0.7534, 0.0898], ["Ge", 0.4995, 0.9992, 0.0895], ["Ge", 0.7508, 0.2535, 0.0904], ["Ge", 0.4946, 0.5001, 0.0896], ["Ge", 0.7553, 0.7491, 0.09], ["Ge", 0.1336, 0.379, 0.0369], ["Ge", 0.3797, 0.1234, 0.0422], ["Ge", 0.1292, 0.8825, 0.0446], ["Ge", 0.3736, 0.6316, 0.0445], ["Ge", 0.6191, 0.3723, 0.0464], ["Ge", 0.8826, 0.1332, 0.0469], ["Ge", 0.6357, 0.8811, 0.047], ["Ge", 0.8773, 0.6239, 0.0435], ["Ge", 0.0242, 0.2244, 0.9977], ["Ge", 0.2357, 0.0184, 0.9976], ["Ge", 0.0207, 0.7405, 0.0026], ["Ge", 0.2423, 0.5359, 0.9931], ["Ge", 0.5299, 0.2237, 0.9991], ["Ge", 0.7454, 0.0249, 0.0042], ["Ge", 0.5251, 0.7406, 0.0062], ["Ge", 0.7205, 0.5194, 0.0053], ["O", 0.0066, 0.9505, 0.8903], ["Ti", 0.6497, 0.4876, 0.6998], ["Ti", 0.2834, 0.6998, 0.8252], ["Ti", 0.7229, 0.7737, 0.5578], ["O", 0.8797, 0.3816, 0.5821], ["O", 0.9994, 0.5479, 0.7269], ["O", 0.3568, 0.6188, 0.7036], ["Ti", 0.0127, 0.145, 0.6814], ["Ti", 0.8639, 0.3724, 0.5231], ["O", 0.3738, 0.194, 0.6128], ["O", 0.221, 0.8546, 0.6352], ["O", 0.9411, 0.721, 0.8746], ["O", 0.7332, 0.3125, 0.4942], ["O", 0.5542, 0.5157, 0.4819], ["Ti", 0.0306, 0.6767, 0.8286], ["Ti", 0.4745, 0.7166, 0.7383], ["Ti", 0.3212, 0.746, 0.661], ["O", 0.5376, 0.869, 0.8771], ["O", 0.1291, 0.1207, 0.9789], ["Sc", 0.7386, 0.1297, 0.668], ["O", 0.0192, 0.4571, 0.6462], ["O", 0.9498, 0.2317, 0.518], ["Ti", 0.8413, 0.5775, 0.7845], ["O", 0.6732, 0.9679, 0.6694], ["O", 0.7409, 0.4995, 0.5389], ["O", 0.3121, 0.5267, 0.9439], ["O", 0.8757, 0.8713, 0.4641], ["O", 0.2197, 0.4434, 0.7167], ["Ti", 0.1071, 0.8715, 0.6867], ["Ti", 0.3806, 0.5991, 0.8966], ["O", 0.6651, 0.3223, 0.7959], ["Ti", 0.2406, 0.276, 0.7282], ["O", 0.6344, 0.3694, 0.5926], ["Ti", 0.1517, 0.5881, 0.7291], ["O", 0.4722, 0.0581, 0.9022], ["Ti", 0.6744, 0.4065, 0.8446], ["Ti", 0.8611, 0.8881, 0.9147], ["O", 0.3979, 0.7387, 0.7883], ["O", 0.0894, 0.2226, 0.7391], ["O", 0.7504, 0.7676, 0.9228], ["O", 0.3558, 0.2299, 0.8642], ["O", 0.7781, 0.4987, 0.659], ["O", 0.289, 0.1222, 0.7066], ["O", 0.2, 0.201, 0.4914], ["Ti", 0.9137, 0.4475, 0.6892], ["O", 0.5773, 0.8395, 0.7355], ["O", 0.2908, 0.2639, 0.7806], ["Ti", 0.1002, 0.9641, 0.8473], ["O", 0.6931, 0.6524, 0.5992], ["O", 0.79, 0.4722, 0.7401], ["O", 0.4858, 0.3153, 0.5382], ["O", 0.0853, 0.8099, 0.5571], ["O", 0.1289, 0.2995, 0.5713], ["Ti", 0.4828, 0.9575, 0.5464], ["Sc", 0.4495, 0.1639, 0.6733], ["O", 0.3431, 0.5598, 0.8437], ["O", 0.949, 0.2658, 0.9517], ["Ti", 0.5299, 0.9095, 0.677], ["O", 0.1274, 0.6397, 0.9772], ["O", 0.7218, 0.5504, 0.8205], ["Sc", 0.2553, 0.0345, 0.6177], ["O", 0.143, 0.8135, 0.829], ["O", 0.1202, 0.6218, 0.4659], ["O", 0.8041, 0.3667, 0.8753], ["Ti", 0.3226, 0.989, 0.737], ["O", 0.7538, 0.4377, 0.9598], ["O", 0.0975, 0.0539, 0.5748], ["O", 0.4735, 0.2772, 0.9517], ["O", 0.5382, 0.3925, 0.8737], ["O", 0.915, 0.7321, 0.7852], ["O", 0.1076, 0.0219, 0.661], ["Ti", 0.5765, 0.4462, 0.5329], ["O", 0.0268, 0.0109, 0.5007], ["O", 0.7619, 0.97, 0.8793], ["O", 0.8833, 0.2942, 0.7004], ["O", 0.1702, 0.9222, 0.7357], ["O", 0.9518, 0.0537, 0.7285], ["O", 0.9601, 0.5309, 0.8155], ["Ti", 0.5274, 0.6364, 0.6119], ["O", 0.984, 0.9757, 0.8019], ["O", 0.4946, 0.8048, 0.9564], ["O", 0.334, 0.7535, 0.883], ["O", 0.4991, 0.5568, 0.5644], ["Ti", 0.6168, 0.0236, 0.8661], ["O", 0.3419, 0.0276, 0.7905], ["O", 0.5768, 0.836, 0.5666], ["Ti", 0.7547, 0.468, 0.5967], ["O", 0.5954, 0.1911, 0.6395], ["O", 0.5964, 0.022, 0.8084], ["O", 0.3607, 0.3775, 0.4619], ["Ti", 0.5154, 0.2286, 0.5863], ["O", 0.72, 0.7342, 0.5027], ["Ti", 0.6338, 0.9975, 0.7551], ["Ti", 0.1367, 0.3673, 0.6229], ["Ti", 0.0912, 0.1823, 0.5337], ["Ti", 0.8697, 0.3866, 0.9261], ["O", 0.6301, 0.184, 0.8742], ["Ti", 0.0348, 0.649, 0.9155], ["Ti", 0.3641, 0.4675, 0.6766], ["O", 0.8995, 0.1264, 0.6444], ["O", 0.8812, 0.2322, 0.7863], ["Ti", 0.7565, 0.2868, 0.7519], ["O", 0.9688, 0.5111, 0.9272], ["O", 0.6324, 0.3395, 0.7091], ["O", 0.5744, 0.5902, 0.7359], ["O", 0.3707, 0.8433, 0.7085], ["O", 0.6206, 0.6277, 0.9864], ["O", 0.5067, 0.7541, 0.6576], ["O", 0.2897, 0.7533, 0.5033], ["Ti", 0.2833, 0.1508, 0.8233], ["O", 0.3571, 0.6876, 0.6073], ["O", 0.6404, 0.1227, 0.9818], ["Ti", 0.9989, 0.9335, 0.5523], ["O", 0.1352, 0.6201, 0.8726], ["O", 0.5377, 0.617, 0.8981], ["O", 0.1701, 0.6337, 0.784], ["O", 0.5537, 0.0907, 0.5602], ["O", 0.331, 0.944, 0.5663], ["O", 0.98, 0.7814, 0.9509], ["O", 0.956, 0.4654, 0.4917], ["O", 0.8455, 0.8756, 0.5647], ["Ti", 0.5965, 0.7584, 0.9129], ["Ti", 0.4927, 0.2459, 0.8948], ["O", 0.1652, 0.7075, 0.6877], ["O", 0.2929, 0.948, 0.9528], ["O", 0.8321, 0.9703, 0.9627], ["O", 0.2742, 0.4543, 0.6312], ["O", 0.1372, 0.2505, 0.6602], ["O", 0.4943, 0.0381, 0.7211], ["O", 0.7728, 0.9154, 0.76], ["O", 0.4701, 0.949, 0.49], ["O", 0.5215, 0.5157, 0.654], ["Sc", 0.2573, 0.7814, 0.5625], ["Ti", 0.9209, 0.888, 0.756], ["O", 0.4208, 0.9932, 0.646], ["Ti", 0.3721, 0.932, 0.9025], ["O", 0.2617, 0.9951, 0.8672], ["O", 0.3914, 0.3216, 0.6967], ["O", 0.962, 0.8308, 0.7029], ["Ti", 0.0002, 0.1361, 0.778], ["O", 0.7088, 0.1359, 0.7332], ["O", 0.1208, 0.1316, 0.824], ["O", 0.6247, 0.1174, 0.4638]]}, "definitions": "The barrier for holes is the channel's valence edge less the insulator's, and that for electrons is the insulator's conduction edge less the channel's. By our own rule, the glass's valence edge passes over one filled level for every 20 anions, which in oxides usually puts it 0.2 to 0.7 eV under the highest, and with nitrogen can put it further. Its conduction edge passes over up to as many empty levels that are spread over fewer than ten atoms.", "run_times": ["r²SCAN and HSE06 on the channel's crystal in our DFT code (8 atoms): 44 s on 16 vCPUs (Intel Xeon).", "melt, quench and vibrations of the glass with PET-MAD, 6 runs (106 atoms): 1,578 to 1,669 s each on 4 vCPUs (AMD EPYC).", "r²SCAN relaxation of the glass in our DFT code, 6 runs (106 atoms): 140 to 824 s each on 16 vCPUs (AMD EPYC, Intel Xeon).", "levels of the glass in our DFT code, once with HSE06 and twice with dielectric-dependent PBE0, 6 runs (106 atoms): 296 to 1,146 s each on 16 vCPUs (AMD EPYC, Intel Xeon).", "melt and quench of the insulator on the channel with PET-MAD, 10 runs (231 atoms): 574 to 2,072 s each on 16 vCPUs (AMD EPYC, Intel Xeon).", "r²SCAN relaxation of the stack in our DFT code, 10 runs (231 atoms): 263 to 1,031 s each on 16 vCPUs (AMD EPYC, Intel Xeon)."]}